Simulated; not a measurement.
{"formula": "LiPdIrF6", "space_group": "P-31c", "property": "electric field gradients and quadrupole couplings", "method": {"name": "r²SCAN", "program": "dft", "known_error": "These runs use the DFT code's usual PAW data, as the ground state did."}, "notes": ["The gradients are for atoms at rest. Vzz is the tensor's principal value of largest size. A coupling is the size of eQVzz/h, for the isotope's tabulated quadrupole moment Q (Stone, IAEA, INDC(NDS)-0833, 2021).", "Spin–orbit coupling is left out, which can move the gradients at and beside Ir. In our tests it moved some heavy elements' by next to nothing, and Bi's in Bi₂Se₃ by over half.", "The gradients are those of the magnetic state, whose order, uneven filling of the orbitals or slight distortion can give a site a gradient or an asymmetry that the structure's symmetry forbids. Where it makes a site's atoms differ, the largest is given. An NQR line leaves out the hyperfine field of that order, which would split it.", "The remaining notes are on the crystal's structure and ground state.", "With spin–orbit coupling a gap in r²SCAN is usually too narrow, so it needn't be nearer the real one than the gap without.", "r²SCAN can choose the wrong magnetic order, or give one to a crystal that really has none."], "caution": "The crystal's structure or ground state is in some doubt; see the notes after the results.", "structure": {"cell": {"a": 5.178, "c": 9.323}, "sites": [["Li", "2c", "1/3", "2/3", 0.25], ["Pd", "2b", 0, 0, 0], ["Ir", "2d", "2/3", "1/3", 0.25], ["F", "12i", -0.0002, 0.3491, 0.6346]], "relaxed_in": "r²SCAN", "starting_structure": "a calculated one from the Alexandria database"}, "values": {"sites": {"Li": {"Vzz_1e21_V_per_m2": -0.022, "asymmetry": 0.0, "isotope": "7Li", "quadrupole_coupling_size_MHz": 0.022, "highest_NQR_line_MHz": 0.011}, "Pd": {"Vzz_1e21_V_per_m2": null}, "Ir": {"Vzz_1e21_V_per_m2": -5.06, "asymmetry": 0.0, "Vzz_axis": "along c", "isotope": "191Ir", "quadrupole_coupling_size_MHz": 99.8, "highest_NQR_line_MHz": 49.9}, "F": {"Vzz_1e21_V_per_m2": 15.2, "asymmetry": 0.59}}}, "ground_state": {"method": "r²SCAN", "program": "dft", "energy_above_hull_meV_per_atom": 16, "magnetic_order": "antiferromagnetic"}, "notes_on_the_results": {"notes": ["In 10²¹ V/m², Vzz comes out as −0.74 (asymmetry 0.00) at Pd. That isn't given as a value, since it's what is left of large parts that cancel, on which our codes have disagreed.", "By Löwdin's projections in the DFT code, Ir's d orbitals hold 7.09 electrons, and dxy + dx²−y² − (dxz + dyz)/2 − dz² is −0.15, with z along the axis of Vzz. These counts move charge from anions to cations, so they compare only between sites with like neighbours, and to about 0.03 electron. A positive imbalance makes Vzz more positive, but uneven p orbitals, which aren't counted, often outweigh it.", "The gradient at Ir is less sure than the known error says.", "The remaining notes are on the crystal's structure and ground state.", "Without a U, the gap in r²SCAN of a compound with moments on an open d shell can be several times too narrow."]}, "run_times": {"this_property": ["r²SCAN single point with electric field gradients (18 atoms, 196 k-points, spin-polarised): 2.7 min on 4 vCPUs (Intel Xeon).", "r²SCAN single point (18 atoms, 196 k-points, spin-polarised): 31 s on 16 vCPUs (Intel Xeon).", "Together these used 19 vCPU-minutes."]}}